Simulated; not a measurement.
{"formula": "CsScUSe5", "space_group": "Cmcm", "property": "band gap", "method": {"name": "HSE06, without phonons or spin–orbit coupling", "program": "dft", "known_error": "We have no test on such magnets, and in our tests on four magnetic dioxides of actinides HSE06 missed the measured gap by 0.3 eV on average."}, "notes": ["Whether the gap is direct is judged in the zone of the magnetic cell, which is twice as large as the crystal's primitive cell and folds its bands.", "Spin–orbit coupling, which is left out, splits a partly filled f shell, and may change this gap markedly.", "The remaining notes are on the crystal's structure and ground state.", "A partly filled 5f shell has several states in r²SCAN, and a calculation can end in one that is up to 0.1 eV per atom above the lowest, with another gap and another ranking of the magnetic orders.", "The ground state's moments on uranium are the spins alone, without the orbital moments that spin–orbit coupling brings. The real moments on uranium, and their order, may be quite different, or they may vanish.", "r²SCAN puts the filled 5f levels of uranium too high and the empty ones too low, so the real gap may be much wider than r²SCAN's.", "r²SCAN+rVV10 can choose the wrong magnetic order, or give one to a crystal that really has none."], "values": {"band_gap_eV": 2.06, "gap_type": "direct", "least_direct_gap_eV": 2.06, "band_gap_with_spin_orbit_eV": null}, "structure": {"cell": {"a": 4.016, "b": 21.453, "c": 10.66}, "sites": [["Cs", "4c", 0, 0.1605, 0.25], ["Sc", "4a", 0, 0, 0], ["U", "4c", 0, 0.382, 0.25], ["Se", "4c", 0, 0.9794, 0.25], ["Se", "8f", 0, 0.2018, 0.6391], ["Se", "8f", 0, 0.4152, 0.5162]], "relaxed_in": "r²SCAN+rVV10", "starting_structure": "a calculated one from the Materials Project"}, "ground_state": {"method": "r²SCAN+rVV10", "program": "dft", "energy_above_hull_meV_per_atom": 0, "band_gap_eV": 0.74, "band_gap_with_spin_orbit_eV": 0.68, "magnetic_order": "antiferromagnetic"}, "notes_on_the_results": {"notes": ["HSE06 with spin–orbit coupling isn't set up here for magnets. The change that the coupling makes in r²SCAN+rVV10 would leave a gap of 2.00 eV, but what it does to this partly filled shell there needn't hold in HSE06."]}, "run_times": {"this_property": ["HSE06 single point with band energies, 2 runs (32 atoms, 6 k-points, bands at 6 k-points, spin-polarised): 17 to 21 min each on 32 vCPUs (AMD EPYC).", "PBEsol+U single point, 2 runs (32 atoms, 4 k-points, spin-polarised): 46 to 71 s each on 4 vCPUs (AMD EPYC).", "PBEsol+U search for the lowest filling of the orbitals (32 atoms, 4 k-points, spin-polarised, light settings): 3.7 min on 16 vCPUs (AMD EPYC).", "Together these used 21 vCPU-hours."]}}